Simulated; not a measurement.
{"series": "on several surfaces: SiMe₃(OEt) binds at X–H and loses Me as CH₄", "what_changes": "the surface", "about": "These values are gathered from the members' own records, and the series may have further members that aren't given here. A pair of members is compared in the methods that have both. The methods disagree on it if two put it in opposite orders, each by more than any stated margin, and it's otherwise too close to tell if one is within that margin. Signs are counted likewise. A percentage is null where the mean size is within the margin. Agreement between methods doesn't show that they're right.", "quantities": [{"quantity": "the largest rise on the whole way from the reactants to the products, any desorption included, in eV", "methods_and_checks": ["Plane-wave PAW DFT on slabs in the DFT code, with no zero-point terms. A learned potential proposed the structures, r²SCAN+rVV10 converged them, and any other method is a single point on those. This sort of step missed our check against measurements. Against 4 measured apparent activation energies, of silanes with silica's OH and of water with Al–CH₃, with zero-point terms added, r²SCAN+rVV10 was off by 0.27 eV on average (31% of their mean size), and too low in 2. On the same structures the error was 0.26 eV (30%) in HSE06-D3(BJ), 0.28 eV (33%) in rev-vdW-DF2, 0.48 eV (56%) in RPBE. Of 5 differences over 0.3 eV between those cases, r²SCAN+rVV10 had the right sign in 3, and was off by 0.45 eV (55%) on average. One reference was measured in supercritical CO₂, and one is our slope through two measured rates. No barrier of a metal precursor, or on a nitride, was checked. As a rough test of energies, one molecule's ligand exchanges in r²SCAN+rVV10 released this share of a whole cycle's measured heat, which includes the film's condensation: 72% for Al₂O₃. RPBE has no dispersion term, so can put a state that dispersion binds, as it does a large adsorbed molecule, far too high. The methods' agreement is therefore also counted without it. A value “on a cluster” is a hybrid's on the slab, corrected to the named method on a cluster that is cut from it, and so isn't independent of that hybrid's."], "members": [{"member": "amorphous SiO₂ with 4.1 OH per nm²", "note": "Its own record lists a doubt. One of its bonds parts where no saddle was located, so its value may be too low. It lies at whichever site of one amorphous patch its own search chose, so a difference from another member can be that of their sites.", "r²SCAN+rVV10": 1.73, "CCSD(T) on a cluster": 2.0, "HSE06-D3(BJ)": 1.81, "rev-vdW-DF2": 1.66, "RPBE": 1.78, "ωB97M-V": 1.89}, {"member": "α-cristobalite SiO₂(101) with 4.9 single silanols per nm²", "r²SCAN+rVV10": 1.95, "CCSD(T) on a cluster": 2.16, "HSE06-D3(BJ)": 2.07, "rev-vdW-DF2": 1.94, "RPBE": 2.17, "ωB97M-V": 2.1}], "agreement": {"margin": 0.03, "all methods but CCSD(T) on a cluster and RPBE": {"on_each_member's_sign": {"agree": 2, "disagree": 0}, "on_each_pair's_order": {"agree": 1, "disagree": 0}}, "all methods": {"on_each_member's_sign": {"agree": 2, "disagree": 0}, "on_each_pair's_order": {"agree": 1, "disagree": 0}}, "HSE06-D3(BJ) against r²SCAN+rVV10": {"on_each_member's_sign": {"agree": 2, "disagree": 0}, "on_each_pair's_order": {"agree": 1, "disagree": 0}, "mean_difference": 0.1, "mean_absolute_difference_as_percent_of_the_mean_size": 5.4, "mean_absolute_difference_in_changes_between_members_as_percent_of_their_mean_size": 18.2}, "rev-vdW-DF2 against r²SCAN+rVV10": {"on_each_member's_sign": {"agree": 2, "disagree": 0}, "on_each_pair's_order": {"agree": 1, "disagree": 0}, "mean_difference": -0.04, "mean_absolute_difference_as_percent_of_the_mean_size": 2.2, "mean_absolute_difference_in_changes_between_members_as_percent_of_their_mean_size": 27.3}, "ωB97M-V against r²SCAN+rVV10": {"on_each_member's_sign": {"agree": 2, "disagree": 0}, "on_each_pair's_order": {"agree": 1, "disagree": 0}, "mean_difference": 0.155, "mean_absolute_difference_as_percent_of_the_mean_size": 8.4, "mean_absolute_difference_in_changes_between_members_as_percent_of_their_mean_size": 4.5}, "CCSD(T) on a cluster against r²SCAN+rVV10": {"on_each_member's_sign": {"agree": 2, "disagree": 0}, "on_each_pair's_order": {"agree": 1, "disagree": 0}, "mean_difference": 0.24, "mean_absolute_difference_as_percent_of_the_mean_size": 13.0, "mean_absolute_difference_in_changes_between_members_as_percent_of_their_mean_size": 27.3}, "RPBE against r²SCAN+rVV10": {"on_each_member's_sign": {"agree": 2, "disagree": 0}, "on_each_pair's_order": {"agree": 1, "disagree": 0}, "mean_difference": 0.135, "mean_absolute_difference_as_percent_of_the_mean_size": 7.3, "mean_absolute_difference_in_changes_between_members_as_percent_of_their_mean_size": 77.3}}}, {"quantity": "the adsorption energy, in eV", "methods_and_checks": ["Plane-wave PAW DFT on slabs in the DFT code, with no zero-point terms. A learned potential proposed the structures, r²SCAN+rVV10 converged them, and any other method is a single point on those. This sort of step missed our check against measurements. Against 4 measured apparent activation energies, of silanes with silica's OH and of water with Al–CH₃, with zero-point terms added, r²SCAN+rVV10 was off by 0.27 eV on average (31% of their mean size), and too low in 2. On the same structures the error was 0.26 eV (30%) in HSE06-D3(BJ), 0.28 eV (33%) in rev-vdW-DF2, 0.48 eV (56%) in RPBE. Of 5 differences over 0.3 eV between those cases, r²SCAN+rVV10 had the right sign in 3, and was off by 0.45 eV (55%) on average. One reference was measured in supercritical CO₂, and one is our slope through two measured rates. No barrier of a metal precursor, or on a nitride, was checked. As a rough test of energies, one molecule's ligand exchanges in r²SCAN+rVV10 released this share of a whole cycle's measured heat, which includes the film's condensation: 72% for Al₂O₃. RPBE has no dispersion term, so can put a state that dispersion binds, as it does a large adsorbed molecule, far too high. The methods' agreement is therefore also counted without it. A value “on a cluster” is a hybrid's on the slab, corrected to the named method on a cluster that is cut from it, and so isn't independent of that hybrid's."], "members": [{"member": "amorphous SiO₂ with 4.1 OH per nm²", "note": "Its own record lists a doubt. It lies at whichever site of one amorphous patch its own search chose, so a difference from another member can be that of their sites.", "r²SCAN+rVV10": -1.06, "CCSD(T) on a cluster": -1.1, "HSE06-D3(BJ)": -1.16, "rev-vdW-DF2": -1.04, "RPBE": 0.1, "ωB97M-V": -1.1}, {"member": "α-cristobalite SiO₂(101) with 4.9 single silanols per nm²", "r²SCAN+rVV10": -0.87, "CCSD(T) on a cluster": -0.87, "HSE06-D3(BJ)": -0.93, "rev-vdW-DF2": -0.82, "RPBE": 0.03, "ωB97M-V": -0.87}], "agreement": {"margin": 0.03, "all methods but CCSD(T) on a cluster and RPBE": {"on_each_member's_sign": {"agree": 2, "disagree": 0}, "on_each_pair's_order": {"agree": 1, "disagree": 0}}, "all methods": {"on_each_member's_sign": {"agree": 0, "disagree": 1, "too_close_to_tell": 1}, "on_each_pair's_order": {"agree": 0, "disagree": 1}}, "HSE06-D3(BJ) against r²SCAN+rVV10": {"on_each_member's_sign": {"agree": 2, "disagree": 0}, "on_each_pair's_order": {"agree": 1, "disagree": 0}, "mean_difference": -0.08, "mean_absolute_difference_as_percent_of_the_mean_size": 8.3, "mean_absolute_difference_in_changes_between_members_as_percent_of_their_mean_size": 21.1}, "rev-vdW-DF2 against r²SCAN+rVV10": {"on_each_member's_sign": {"agree": 2, "disagree": 0}, "on_each_pair's_order": {"agree": 1, "disagree": 0}, "mean_difference": 0.035, "mean_absolute_difference_as_percent_of_the_mean_size": 3.6, "mean_absolute_difference_in_changes_between_members_as_percent_of_their_mean_size": 15.8}, "ωB97M-V against r²SCAN+rVV10": {"on_each_member's_sign": {"agree": 2, "disagree": 0}, "on_each_pair's_order": {"agree": 1, "disagree": 0}, "mean_difference": -0.02, "mean_absolute_difference_as_percent_of_the_mean_size": 2.1, "mean_absolute_difference_in_changes_between_members_as_percent_of_their_mean_size": 21.1}, "CCSD(T) on a cluster against r²SCAN+rVV10": {"on_each_member's_sign": {"agree": 2, "disagree": 0}, "on_each_pair's_order": {"agree": 1, "disagree": 0}, "mean_difference": -0.02, "mean_absolute_difference_as_percent_of_the_mean_size": 2.1, "mean_absolute_difference_in_changes_between_members_as_percent_of_their_mean_size": 21.1}, "RPBE against r²SCAN+rVV10": {"on_each_member's_sign": {"agree": 0, "disagree": 1, "too_close_to_tell": 1}, "on_each_pair's_order": {"agree": 0, "disagree": 1}, "mean_difference": 1.03, "mean_absolute_difference_as_percent_of_the_mean_size": 106.7, "mean_absolute_difference_in_changes_between_members_as_percent_of_their_mean_size": 136.8}}}, {"quantity": "the reaction energy, in eV", "methods_and_checks": ["Plane-wave PAW DFT on slabs in the DFT code, with no zero-point terms. A learned potential proposed the structures, r²SCAN+rVV10 converged them, and any other method is a single point on those. This sort of step missed our check against measurements. Against 4 measured apparent activation energies, of silanes with silica's OH and of water with Al–CH₃, with zero-point terms added, r²SCAN+rVV10 was off by 0.27 eV on average (31% of their mean size), and too low in 2. On the same structures the error was 0.26 eV (30%) in HSE06-D3(BJ), 0.28 eV (33%) in rev-vdW-DF2, 0.48 eV (56%) in RPBE. Of 5 differences over 0.3 eV between those cases, r²SCAN+rVV10 had the right sign in 3, and was off by 0.45 eV (55%) on average. One reference was measured in supercritical CO₂, and one is our slope through two measured rates. No barrier of a metal precursor, or on a nitride, was checked. As a rough test of energies, one molecule's ligand exchanges in r²SCAN+rVV10 released this share of a whole cycle's measured heat, which includes the film's condensation: 72% for Al₂O₃. RPBE has no dispersion term, so can put a state that dispersion binds, as it does a large adsorbed molecule, far too high. The methods' agreement is therefore also counted without it. A value “on a cluster” is a hybrid's on the slab, corrected to the named method on a cluster that is cut from it, and so isn't independent of that hybrid's."], "members": [{"member": "amorphous SiO₂ with 4.1 OH per nm²", "note": "Its own record lists a doubt. It lies at whichever site of one amorphous patch its own search chose, so a difference from another member can be that of their sites.", "r²SCAN+rVV10": -2.19, "HSE06-D3(BJ)": -2.2, "rev-vdW-DF2": -2.09, "RPBE": -1.33, "ωB97M-V": -2.19}, {"member": "α-cristobalite SiO₂(101) with 4.9 single silanols per nm²", "r²SCAN+rVV10": -1.99, "CCSD(T) on a cluster": -2.01, "HSE06-D3(BJ)": -1.98, "rev-vdW-DF2": -1.85, "RPBE": -1.2, "ωB97M-V": -1.97}], "agreement": {"margin": 0.03, "all methods but RPBE and CCSD(T) on a cluster": {"on_each_member's_sign": {"agree": 2, "disagree": 0}, "on_each_pair's_order": {"agree": 1, "disagree": 0}}, "all methods": {"on_each_member's_sign": {"agree": 2, "disagree": 0}, "on_each_pair's_order": {"agree": 1, "disagree": 0}}, "HSE06-D3(BJ) against r²SCAN+rVV10": {"on_each_member's_sign": {"agree": 2, "disagree": 0}, "on_each_pair's_order": {"agree": 1, "disagree": 0}, "mean_difference": 0.0, "mean_absolute_difference_as_percent_of_the_mean_size": 0.5, "mean_absolute_difference_in_changes_between_members_as_percent_of_their_mean_size": 10.0}, "rev-vdW-DF2 against r²SCAN+rVV10": {"on_each_member's_sign": {"agree": 2, "disagree": 0}, "on_each_pair's_order": {"agree": 1, "disagree": 0}, "mean_difference": 0.12, "mean_absolute_difference_as_percent_of_the_mean_size": 5.7, "mean_absolute_difference_in_changes_between_members_as_percent_of_their_mean_size": 20.0}, "ωB97M-V against r²SCAN+rVV10": {"on_each_member's_sign": {"agree": 2, "disagree": 0}, "on_each_pair's_order": {"agree": 1, "disagree": 0}, "mean_difference": 0.01, "mean_absolute_difference_as_percent_of_the_mean_size": 0.5, "mean_absolute_difference_in_changes_between_members_as_percent_of_their_mean_size": 10.0}, "RPBE against r²SCAN+rVV10": {"on_each_member's_sign": {"agree": 2, "disagree": 0}, "on_each_pair's_order": {"agree": 1, "disagree": 0}, "mean_difference": 0.825, "mean_absolute_difference_as_percent_of_the_mean_size": 39.5, "mean_absolute_difference_in_changes_between_members_as_percent_of_their_mean_size": 35.0}}}]}